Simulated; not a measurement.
{"conductor": "Pt2Al3 (space group P-3m1)", "space_group": "P-3m1 (164)", "shape": "a free-standing wire along [10-10]", "atoms_in_the_bare_cut's_repeat": "Al12Pt8", "nominal_diameter_nm_at_r²SCAN's_lattice": 0.75, "series": ["The wires of Pt2Al3 (space group P-3m1) along [10-10]", "Conductors' bare wires of about 0.8 nm in diameter"], "about": "The ballistic conductance counts the channels that are open along the current, with the atoms at rest. It's the most that this perfect periodic structure could pass, with ideal contacts, and isn't a resistivity: a real line conducts far less once it's longer than a mean free path, and roughness can scatter its surface's states most.", "method": "Plane-wave PAW DFT in VASP, in r²SCAN, PBEsol, RPBE and PBEsol+SOC, at 450 eV, with the datasets Al and Pt, about 11 Å of vacuum and no dipole correction. The structure is r²SCAN's, and in PBEsol and RPBE it's scaled evenly to that method's own bulk volume, without being relaxed again. PBEsol+SOC adds spin–orbit coupling to PBEsol's converged potential, without further self-consistency. The self-consistent run, which gives the work function, has a Gaussian smearing of 0.06 eV, and k-points that span 60 Å or more. In its fixed potential we took the bands and their slopes at 27 k-points in r²SCAN, on a mesh that is 3 times as fine near the Fermi level. Our own script then continued each level linearly across its cell of that mesh, found the chemical potential at 300 K, and averaged the number of open channels over the electrons' energies. The bulk's values are calculated likewise, along the same direction. The nominal diameter and cross-section are those of a cylinder that holds the conductor's atoms at the bulk's mean volume for an atom. The excess energy is at 0 K, over as much of the bulk crystal as its atoms make. 1 fΩ m² is 10⁻¹⁵ Ω m², and one quantum is 77.5 µS.", "structure_found_by": "Of the round cuts of about this diameter through the crystal, we took the one that breaks the fewest bonds for its girth and keeps near the formula, by a count of bonds and not by DFT. It keeps r²SCAN's bulk lattice along its axis, in the shortest repeat. PBEsol relaxed all its atoms, both as cut and from a shaken start with no symmetry. The shaken one ended 0.162 eV lower, and r²SCAN then relaxed that. Longer repeats and other packings weren't searched, so it needn't be the lowest form, and a real wire might reconstruct or break up. r²SCAN's relaxation has 0.1 eV of smearing, and k-points that span 80 Å or more. With those it also tried a start with parallel moments and one with mixed signs. No moment of 0.1 μB stayed that lowers the cell by 3 meV, so the final runs start with no spin. r²SCAN was also searched again with its final run's settings, from parallel and mixed moments, and the lowest settled state is taken if it's over 3 meV lower, in that method alone and with no further relaxation.", "tests": "Our sums gave free electrons' exact conductance within 1% in one, two and three dimensions, but they can miscount at a node or a small gap, usually upwards, unless the mesh there is very fine. Several metals' bulk conductances are within about 1% of those that a second code, our DFT code, gave by another method, and CoSi's and CuAl2's within 3%. A finer mesh moved most tested bulks' by at most about 1%. In six wires, of Cu, Ru, Mo, NiAl, CoSi and NbAs, a cutoff of 600 eV, 5 Å more vacuum or denser k-points in the self-consistent run moved r²SCAN's conductance by at most 1.3%, its excess energy by 0.2% and its work function by 0.09 eV (2%). Two other settings matter more. ", "lab_check": "The conductance hasn't been checked against measurements. The work functions missed our check, on 24 clean faces of ten elements, in films of 1.5 nm or more, against Derry, Kern and Worth's recommended values (as arXiv:1902.07811 quotes them). On average r²SCAN's were 0.28 eV (5.9%) off, PBEsol's 0.20 eV (4.2%) and RPBE's 0.41 eV (8.7%), mostly too low, where our mark was 5%. Their changes between faces were 38 to 43% off, against a mark of 35%, though about 89% had the right sign.", "doubts": ["Some of these results are doubtful; see the notes after them."], "results": {"r²SCAN": {"ballistic_conductance_along": {"[10-10]": {"in_quanta_of_2e2_over_h": 0.255, "per_area_of_the_cross_section_per_fOhm_m2": 0.0453, "the_bulk's_per_fOhm_m2": 0.483, "over_the_bulk's": 0.0939, "quanta_with_the_chemical_potential_shifted_by_eV": {"-0.2": 1.78, "-0.1": 1.81, "+0.1": 1.51, "+0.2": 1.6}, "conductivity_over_the_bulk's_if_all_states_had_one_lifetime": 0.0156}}, "gap_eV": 0.14, "density_of_states_at_the_chemical_potential_per_eV_and_atom_of_the_conductor": 0.128, "the_bulk's_density_of_states": 0.167, "work_function_eV": 4.39, "excess_energy_eV_per_atom": 1.015, "excess_energy_per_nominal_surface_J_m2": 1.91}, "PBEsol": {"lengths_scaled_by": 0.9989, "ballistic_conductance_along": {"[10-10]": {"in_quanta_of_2e2_over_h": 0.457, "per_area_of_the_cross_section_per_fOhm_m2": 0.0812, "the_bulk's_per_fOhm_m2": 0.486, "over_the_bulk's": 0.167, "quanta_with_the_chemical_potential_shifted_by_eV": {"-0.2": 1.86, "-0.1": 1.91, "+0.1": 1.61, "+0.2": 1.64}, "conductivity_over_the_bulk's_if_all_states_had_one_lifetime": 0.0284}}, "gap_eV": 0.1, "density_of_states_at_the_chemical_potential_per_eV_and_atom_of_the_conductor": 0.222, "the_bulk's_density_of_states": 0.176, "work_function_eV": 4.4, "excess_energy_eV_per_atom": 1.028, "excess_energy_per_nominal_surface_J_m2": 1.93}, "RPBE": {"lengths_scaled_by": 1.0132, "ballistic_conductance_along": {"[10-10]": {"in_quanta_of_2e2_over_h": 0.564, "per_area_of_the_cross_section_per_fOhm_m2": 0.0974, "the_bulk's_per_fOhm_m2": 0.476, "over_the_bulk's": 0.205, "quanta_with_the_chemical_potential_shifted_by_eV": {"-0.2": 1.83, "-0.1": 1.84, "+0.1": 1.79, "+0.2": 1.49}, "conductivity_over_the_bulk's_if_all_states_had_one_lifetime": 0.0366}}, "gap_eV": 0.08, "density_of_states_at_the_chemical_potential_per_eV_and_atom_of_the_conductor": 0.289, "the_bulk's_density_of_states": 0.181, "work_function_eV": 4.27, "excess_energy_eV_per_atom": 0.815, "excess_energy_per_nominal_surface_J_m2": 1.49}, "PBEsol+SOC": {"lengths_scaled_by": 0.9989, "ballistic_conductance_along": {"[10-10]": {"in_quanta_of_2e2_over_h": 0.847, "per_area_of_the_cross_section_per_fOhm_m2": 0.151, "the_bulk's_per_fOhm_m2": 0.474, "over_the_bulk's": 0.317, "quanta_with_the_chemical_potential_shifted_by_eV": {"-0.2": 1.65, "-0.1": 1.71, "+0.1": 1.79, "+0.2": 1.06}, "conductivity_over_the_bulk's_if_all_states_had_one_lifetime": 0.0638}}, "gap_eV": 0.06, "density_of_states_at_the_chemical_potential_per_eV_and_atom_of_the_conductor": 0.383, "the_bulk's_density_of_states": 0.178}}, "agreement_on_the_conductance_per_area": {"[10-10]": {"range_across_methods_as_percent_of_their_mean": 112, "it_is": "below the bulk's in every method"}}, "inside_the_wire": {"about": "In r²SCAN.", "a_bond_joins_atoms_of_the_ideal_cut_within_A": 3.09, "percent_of_the_bulk's_bonds_lost": 32, "mean_change_in_a_bond's_length_percent": 7.6, "widest_distance_across_between_nuclei_A": 7.5, "percent_of_atoms_that_lost_a_bond": 90}, "structure_in_r²SCAN": {"repeat_A": [[7.289, 0.0, 0.0]], "currents'_directions": {"[10-10]": [1.0, 0.0, 0.0]}, "atoms_A": [["Pt", 4.129, 3.939, 8.519], ["Al", 0.45, 2.59, 5.754], ["Pt", 0.993, 5.596, 9.773], ["Al", 4.233, 5.566, 6.434], ["Pt", 2.726, 3.629, 5.827], ["Al", 1.522, 3.755, 8.119], ["Pt", 6.659, 4.738, 6.703], ["Al", 5.919, 5.476, 9.153], ["Al", 5.086, 3.146, 5.454], ["Al", 1.409, 5.643, 5.647], ["Pt", 1.018, 1.407, 7.775], ["Al", 3.471, 1.66, 7.36], ["Al", 2.982, 4.209, 10.583], ["Al", 1.806, 6.226, 11.912], ["Pt", 5.714, 1.084, 6.442], ["Al", 6.133, 2.526, 8.28], ["Pt", 5.197, 7.372, 7.787], ["Al", 0.37, 7.099, 7.793], ["Pt", 2.568, 7.439, 6.759], ["Al", 3.163, 6.508, 8.915]]}, "notes_on_the_results": {"doubts": ["An atom moved by 2.0 Å from the ideal cut, so this has partly rebuilt itself, and may no longer have the named faces or the crystal's packing.", "One of PBEsol's two first relaxations ran out of steps, and might have ended lower.", "In r²SCAN, PBEsol, RPBE and PBEsol+SOC it has a gap, so only thermal carriers conduct, and their number is very unsure, as these functionals usually underestimate gaps. The work function is then counted from within that gap."]}, "run_times": ["r²SCAN relaxation of a bulk crystal, in VASP, 2 runs (5 atoms): 61 to 203 s each on 16 vCPUs (AMD EPYC, Intel Xeon).", "r²SCAN bands of a bulk crystal, in VASP (5 atoms): 246 s on 32 vCPUs (AMD EPYC).", "PBEsol relaxation of a bulk crystal, in VASP, 2 runs (5 atoms): 23 to 69 s each on 16 vCPUs (AMD EPYC).", "PBEsol bands of a bulk crystal, in VASP (5 atoms): 150 s on 32 vCPUs (Intel Xeon).", "RPBE relaxation of a bulk crystal, in VASP, 2 runs (5 atoms): 21 to 86 s each on 16 vCPUs (AMD EPYC).", "RPBE bands of a bulk crystal, in VASP (5 atoms): 104 s on 32 vCPUs (AMD EPYC).", "PBEsol bands with spin–orbit coupling of a bulk crystal, in VASP (5 atoms): 819 s on 32 vCPUs (AMD EPYC).", "PBEsol relaxation of a wire, in VASP, which ended unfinished, 8 runs (20 atoms): 550 to 951 s each on 32 vCPUs (AMD EPYC, Intel Xeon).", "r²SCAN relaxation of a wire, in VASP, which ended unfinished, 3 runs (20 atoms): 1,685 to 2,578 s each on 32 vCPUs (Intel Xeon).", "r²SCAN relaxation of a wire, in VASP (20 atoms): 470 s on 32 vCPUs (Intel Xeon).", "r²SCAN single point of a wire, in VASP, 4 runs (20 atoms): 503 to 730 s each on 32 vCPUs (AMD EPYC, Intel Xeon).", "r²SCAN bands of a wire, in VASP (20 atoms): 956 s on 32 vCPUs (AMD EPYC).", "r²SCAN single point of a bulk crystal, in VASP (5 atoms): 297 s on 16 vCPUs (AMD EPYC).", "PBEsol bands of a wire, in VASP (20 atoms): 520 s on 32 vCPUs (AMD EPYC).", "PBEsol single point of a bulk crystal, in VASP (5 atoms): 173 s on 16 vCPUs (Intel Xeon).", "RPBE bands of a wire, in VASP (20 atoms): 789 s on 32 vCPUs (AMD EPYC).", "RPBE single point of a bulk crystal, in VASP (5 atoms): 152 s on 16 vCPUs (AMD EPYC).", "PBEsol bands with spin–orbit coupling of a wire, in VASP (20 atoms): 1,973 s on 32 vCPUs (AMD EPYC)."]}